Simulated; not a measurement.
{"formula": "Rh5Cu2GaB2", "space_group": "P4/mbm", "property": "plasma frequency and Fermi velocity", "method": {"name": "r²SCAN", "program": "The DFT code and BoltzTraP2 26.3.1", "known_error": "In our tests on 28 metals, its plasma frequencies missed the measured ones by 13% in the median and were mostly too high, most of all in the magnets Fe and FeSn, at 1.7 and 2.6 times the measured."}, "notes": ["BoltzTraP2 interpolated the bands from 1472 irreducible k-points. The sums over the Fermi surface are at 300 K, without spin–orbit coupling. The plasma frequency is Drude's, unscreened. All electrons are taken to have one mean free path λ, which isn't calculated. Correlations that make electrons heavier are left out."], "values": {"plasma_frequency_eV": 4.24, "rms_fermi_velocity_1e5_m_per_s": 4.13, "resistivity_times_mean_free_path_1e-16_ohm_m2": 12.3, "lowest_plasma_frequency_eV": 2.9, "highest_plasma_frequency_eV": 6.08, "resistivity_times_mean_free_path_along_best_axis_1e-16_ohm_m2": 6.21, "resistivity_times_mean_free_path_along_worst_axis_1e-16_ohm_m2": 24.0}, "structure": {"cell": {"a": 9.241, "c": 2.84}, "sites": [["Rh", "2c", 0, 0.5, 0.5], ["Rh", "8j", 0.071, 0.2137, 0.5], ["Cu", "4g", 0.1772, 0.6772, 0], ["Ga", "2a", 0, 0, 0], ["B", "4g", 0.3722, 0.8722, 0]], "relaxed_in": "r²SCAN", "starting_structure": "a calculated one from the Alexandria database"}, "ground_state": {"method": "r²SCAN", "program": "dft", "energy_above_hull_meV_per_atom": 48, "magnetic_order": "none"}, "notes_on_the_results": {"notes": ["The plasma frequency is 2.90 eV in the ab plane and 6.08 along c, with a root mean square of 4.24. On their own k-mesh, these sums have 0.49 states per eV and atom at the Fermi level.", "The resistivity times λ is 24.0 × 10⁻¹⁶ Ω m² in the ab plane and 6.21 along c, with a harmonic mean of 12.3."]}, "run_times": {"this_property": ["r²SCAN single point with band energies, 11 runs (20 atoms, 180 k-points): from 10 s (bands at 46 k-points) to 78 s (bands at 588 k-points) on 16 vCPUs, summing to 7.5 min.", "BoltzTraP2, band interpolation and Boltzmann transport, 5 runs (20 atoms): from 5 s (16 bands, 46 irreducible k-points) to 27 s (16 bands, 1,472 irreducible k-points) on 4 vCPUs (AMD EPYC), summing to 55 s.", "Together these used 2.1 vCPU-hours."]}}